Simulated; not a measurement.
{"formula": "CoO2", "space_group": "P-3m1", "property": "quasiparticle band gap", "method": {"name": "G₀W₀ from HSE06, without phonons or spin–orbit coupling, but for the values that name the coupling", "program": "VASP 6.6.1", "known_error": "In our tests on 15 magnetic insulators of 3d metals, G₀W₀ from HSE06 was within 0.45 eV of the measured gap, mostly an optical one, in five of divalent manganese, and 0.8 to 1.8 eV too wide in the others, but in one more, which r²SCAN leaves nearly without a gap, it was 1.1 eV too narrow."}, "notes": ["The d orbitals of Co are filled as in the ground state, but neither HSE06 nor G₀W₀ has a U.", "Whether the gap is direct is judged in the zone of the magnetic cell, which is twice as large as the crystal's primitive cell and folds its bands.", "VASP gives the quasiparticle levels, in the ground state's magnetic order, and our own scripts extrapolate them in k-points and basis and interpolate them between k-points.", "The remaining notes are on the crystal's structure and ground state.", "A real form can lie above another if it is made at high pressure or temperature. DFT can also misrank two forms, as r²SCAN puts rutile above anatase, and hcp Co above bcc.", "r²SCAN+U+rVV10 can choose the wrong magnetic order, or give one to a crystal that really has none."], "caution": "The crystal's structure or ground state is in some doubt; see the notes after the results.", "values": {"band_gap_eV": 2.0, "gap_type": "indirect", "least_direct_gap_eV": 2.35, "numerical_error_eV": 0.15, "band_gap_with_spin_orbit_eV": 2.0, "band_gap_in_HSE06_eV": 2.08, "quasiparticle_weight_at_valence_top": 0.72, "quasiparticle_weight_at_conduction_bottom": 0.7}, "structure": {"cell": {"a": 2.803, "c": 4.345}, "sites": [["Co", "1a", 0, 0, 0], ["O", "2d", "1/3", "2/3", 0.2145]], "relaxed_in": "r²SCAN+U+rVV10 (U = 2.3 eV on Co)", "starting_structure": "a calculated one from the Materials Project"}, "ground_state": {"method": "r²SCAN+U+rVV10", "program": "our DFT code", "energy_above_hull_meV_per_atom": 201, "band_gap_eV": 1.29, "magnetic_order": "antiferromagnetic", "kind_of_order_is_decided_in_this_method": false}, "notes_on_the_results": {"notes": ["By their charge within the atoms' spheres, the states at the top are 70% O p and 16% Co d, and those at the bottom 89% Co d. In these runs HSE06's own gap is 2.08 eV, and these two states lie 2.22 eV apart in it. The electrons' permittivity ε∞, in the RPA on HSE06's orbitals, is 5.1 on the finest mesh, and 5.4 on the one before. The quasiparticles' weights Z are 0.72 at the top and 0.70 at the bottom.", "Convergence: meshes of 9, 32 and 48 k-points, with the screening and the empty bands cut off at 100 eV, put the two edge states 2.26 eV apart. Extrapolating the mesh changes that by −0.01 eV, and extrapolating the basis by −0.26 eV. These steps are numerical, and only their sum is G₀W₀'s gap. The basis's effect was found by G₀W₀ from r²SCAN+U on a coarse mesh, with cutoffs of up to 400 eV, and carried to these states by a fit on their orbitals. The gap's numerical error is about ±0.15 eV, mostly from the basis.", "With spin–orbit coupling and the spins along c, the gap is 2.00 eV. The shifts are those of like states in self-consistent r²SCAN+U, at the edges' k-points and others near them in energy. That run has a U of 4 eV, starts from the collinear filling of the d orbitals, and tries no other.", "The remaining notes are on the crystal's structure and ground state.", "Another structure of this formula, one from our own calculations in space group Pnnm, lies 86 meV per atom below the crystal.", "The magnetic order is undecided, since the states that were compared may fill their orbitals differently.", "In its magnetic order, a distortion strains the crystal by up to 0.9%, which is averaged out in the structure that is given."]}, "run_times": {"this_property": ["Our DFT code, r²SCAN+U+rVV10 single point with band energies (6 atoms, 972 k-points, bands at 21 k-points, spin-polarised): 4 s on 16 vCPUs (AMD EPYC)."]}}